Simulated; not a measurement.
{"series": "The ions of MoX (X doubly bound), in the gas", "what_changes": "the ligand X", "about": "These values are gathered from the members' own records, and the series may have further members that aren't given here. A pair of members is compared in the methods that have both. The methods disagree on it if two put it in opposite orders, each by more than any stated margin, and it's otherwise too close to tell if one is within that margin. Signs are counted likewise. A percentage is null where the mean size is within the margin. Agreement between methods doesn't show that they're right.", "quantities": [{"quantity": "the vertical ionisation energy, in eV", "methods_and_checks": ["Single points in PySCF, in a triple-zeta basis with diffuse functions (quadruple zeta for CCSD(T)), on ωB97X-D3(BJ) structures, with a shared spin–orbit shift and, unless the value is vertical, zero-point energy. A member may never have been made. The check that follows covers only the members that are marked as within it. On 24 measured vertical ionisation energies of transition metals' compounds (d⁰ and d¹⁰ halides and oxides, metallocenes and two carbonyls), ωB97M-V is off by a mean of 0.22 eV (2.3%), which passes the limit of 5% that was set beforehand, as do its trends."], "members": [{"member": "MoO (X = O)", "note": "In the reference determinant of B2GP-PLYP-D3(BJ), MoO⁺ at the neutral's structure is a mixture of spins (⟨S²⟩ is 4.06, against 3.75 for a pure quartet), which makes B2GP-PLYP-D3(BJ) less sure.", "ωB97M-V": 7.65, "PBE0-D3(BJ)": 7.73, "r²SCAN-D4": 7.72, "B2GP-PLYP-D3(BJ)": 7.6, "CCSD(T)": 7.46}, {"member": "MoS (X = S)", "note": "In ωB97M-V, MoS⁺ at the neutral's structure is a mixture of spins (⟨S²⟩ is 4.12, against 3.75 for a pure quartet), and no energy is corrected for that.", "ωB97M-V": 7.39, "PBE0-D3(BJ)": 7.46, "r²SCAN-D4": 7.47, "B2GP-PLYP-D3(BJ)": 7.42, "CCSD(T)": 7.31}, {"member": "Mo(NtBu) (X = NtBu, tert-butylimido)", "note": "The methods disagree on the spin of Mo(NtBu): the quintet is lower in PBE0-D3(BJ) and r²SCAN-D4, by up to 0.35 eV. The relaxed Mo(NtBu) is taken as the triplet in every method. In the reference determinant of B2GP-PLYP-D3(BJ), Mo(NtBu)⁺ at the neutral's structure is a mixture of spins (⟨S²⟩ is 4.17, against 3.75 for a pure quartet), which makes B2GP-PLYP-D3(BJ) less sure. Its own record has more doubts.", "ωB97M-V": 6.01, "PBE0-D3(BJ)": 5.67, "r²SCAN-D4": 5.54, "B2GP-PLYP-D3(BJ)": 6.03, "CCSD(T)": 6.06}], "agreement": {"margin": 0.05, "all methods": {"on_each_member's_sign": {"agree": 3, "disagree": 0}, "on_each_pair's_order": {"agree": 3, "disagree": 0}}, "PBE0-D3(BJ) against ωB97M-V": {"on_each_member's_sign": {"agree": 3, "disagree": 0}, "on_each_pair's_order": {"agree": 3, "disagree": 0}, "mean_difference": -0.0633, "mean_absolute_difference_as_percent_of_the_mean_size": 2.3, "mean_absolute_difference_in_changes_between_members_as_percent_of_their_mean_size": 25.6}, "r²SCAN-D4 against ωB97M-V": {"on_each_member's_sign": {"agree": 3, "disagree": 0}, "on_each_pair's_order": {"agree": 3, "disagree": 0}, "mean_difference": -0.107, "mean_absolute_difference_as_percent_of_the_mean_size": 2.9, "mean_absolute_difference_in_changes_between_members_as_percent_of_their_mean_size": 33.5}, "B2GP-PLYP-D3(BJ) against ωB97M-V": {"on_each_member's_sign": {"agree": 3, "disagree": 0}, "on_each_pair's_order": {"agree": 3, "disagree": 0}, "mean_difference": 0.0, "mean_absolute_difference_as_percent_of_the_mean_size": 0.5, "mean_absolute_difference_in_changes_between_members_as_percent_of_their_mean_size": 4.9}, "CCSD(T) against ωB97M-V": {"on_each_member's_sign": {"agree": 3, "disagree": 0}, "on_each_pair's_order": {"agree": 3, "disagree": 0}, "mean_difference": -0.0733, "mean_absolute_difference_as_percent_of_the_mean_size": 1.5, "mean_absolute_difference_in_changes_between_members_as_percent_of_their_mean_size": 14.6}}}, {"quantity": "the adiabatic ionisation energy, in eV", "methods_and_checks": ["Single points in PySCF, in a triple-zeta basis with diffuse functions (quadruple zeta for CCSD(T)), on ωB97X-D3(BJ) structures, with a shared spin–orbit shift and, unless the value is vertical, zero-point energy. A member may never have been made. Each ion has the lowest form that any start reached. Other isomers weren't searched for, and may lie lower. The check that follows covers only the members that are marked as within it. On 23 measured adiabatic ionisation energies of transition metals' compounds (small oxides, carbonyls, Cp compounds and three monofluorides), ωB97M-V is off by a mean of 0.22 eV (2.9%), which passes the limit of 5% that was set beforehand, as do its trends."], "members": [{"member": "MoO (X = O)", "note": "It's within the check. The methods disagree on the spin of MoO⁺: the doublet is lower in ωB97M-V, by up to 0.10 eV. The relaxed MoO⁺ is taken as the quartet in every method.", "ωB97M-V": 7.53, "PBE0-D3(BJ)": 7.63, "r²SCAN-D4": 7.67, "B2GP-PLYP-D3(BJ)": 7.39, "CCSD(T)": 7.41}, {"member": "MoS (X = S)", "note": "In the reference determinant of CCSD(T), MoS⁺ is a mixture of spins (⟨S²⟩ is 4.11, against 3.75 for a pure quartet), which makes CCSD(T) and B2GP-PLYP-D3(BJ) less sure.", "ωB97M-V": 7.34, "PBE0-D3(BJ)": 7.44, "r²SCAN-D4": 7.46, "B2GP-PLYP-D3(BJ)": 7.32, "CCSD(T)": 7.26}, {"member": "Mo(NtBu) (X = NtBu, tert-butylimido)", "note": "The methods disagree on the spin of Mo(NtBu): the quintet is lower in PBE0-D3(BJ) and r²SCAN-D4, by up to 0.35 eV. The relaxed Mo(NtBu) is taken as the triplet in every method. In the reference determinant of CCSD(T), Mo(NtBu) is a mixture of spins (⟨S²⟩ is 2.23, against 2.00 for a pure triplet), which makes CCSD(T) and B2GP-PLYP-D3(BJ) less sure. Its own record has more doubts.", "ωB97M-V": 5.99, "PBE0-D3(BJ)": 5.66, "r²SCAN-D4": 5.52, "B2GP-PLYP-D3(BJ)": 6.0, "CCSD(T)": 6.04}], "agreement": {"margin": 0.05, "all methods": {"on_each_member's_sign": {"agree": 3, "disagree": 0}, "on_each_pair's_order": {"agree": 3, "disagree": 0}}, "PBE0-D3(BJ) against ωB97M-V": {"on_each_member's_sign": {"agree": 3, "disagree": 0}, "on_each_pair's_order": {"agree": 3, "disagree": 0}, "mean_difference": -0.0433, "mean_absolute_difference_as_percent_of_the_mean_size": 2.5, "mean_absolute_difference_in_changes_between_members_as_percent_of_their_mean_size": 27.9}, "r²SCAN-D4 against ωB97M-V": {"on_each_member's_sign": {"agree": 3, "disagree": 0}, "on_each_pair's_order": {"agree": 3, "disagree": 0}, "mean_difference": -0.07, "mean_absolute_difference_as_percent_of_the_mean_size": 3.5, "mean_absolute_difference_in_changes_between_members_as_percent_of_their_mean_size": 39.6}, "B2GP-PLYP-D3(BJ) against ωB97M-V": {"on_each_member's_sign": {"agree": 3, "disagree": 0}, "on_each_pair's_order": {"agree": 3, "disagree": 0}, "mean_difference": -0.05, "mean_absolute_difference_as_percent_of_the_mean_size": 0.8, "mean_absolute_difference_in_changes_between_members_as_percent_of_their_mean_size": 9.7}, "CCSD(T) against ωB97M-V": {"on_each_member's_sign": {"agree": 3, "disagree": 0}, "on_each_pair's_order": {"agree": 3, "disagree": 0}, "mean_difference": -0.05, "mean_absolute_difference_as_percent_of_the_mean_size": 1.2, "mean_absolute_difference_in_changes_between_members_as_percent_of_their_mean_size": 11.0}}}, {"quantity": "the adiabatic electron affinity, in eV", "methods_and_checks": ["Single points in PySCF, in a triple-zeta basis with diffuse functions (quadruple zeta for CCSD(T)), on ωB97X-D3(BJ) structures, with a shared spin–orbit shift and, unless the value is vertical, zero-point energy. A member may never have been made. Each ion has the lowest form that any start reached. Other isomers weren't searched for, and may lie lower. The check that follows covers only the members that are marked as within it. On 36 measured adiabatic electron affinities of transition metals' compounds (mostly oxides and carbonyls, with only two halides), ωB97M-V is off by a mean of 0.20 eV (9.8%), which passes the limit of 12% that was set beforehand, as do its trends."], "members": [{"member": "MoO (X = O)", "note": "It's within the check. The methods disagree on the spin of MoO⁻: the sextet is lower in PBE0-D3(BJ) and r²SCAN-D4, by up to 0.23 eV. The relaxed MoO⁻ is taken as the quartet in every method.", "ωB97M-V": 1.18, "PBE0-D3(BJ)": 0.92, "r²SCAN-D4": 0.88, "B2GP-PLYP-D3(BJ)": 1.05, "CCSD(T)": 1.24}, {"member": "MoS (X = S)", "ωB97M-V": 1.55, "PBE0-D3(BJ)": 1.54, "r²SCAN-D4": 1.59, "B2GP-PLYP-D3(BJ)": 1.53, "CCSD(T)": 1.52}, {"member": "Mo(NtBu) (X = NtBu, tert-butylimido)", "note": "The methods disagree on the spin of Mo(NtBu): the quintet is lower in PBE0-D3(BJ) and r²SCAN-D4, by up to 0.35 eV. The relaxed Mo(NtBu) is taken as the triplet in every method. In PBE0-D3(BJ) and r²SCAN-D4 the adiabatic affinity is above the vertical detachment energy, by up to 0.34 eV in electronic energy, which a method's own lowest structures and states couldn't give. These are single points on ωB97X-D3(BJ)'s, so at least one of the two values is poor there. Its own record has more doubts.", "ωB97M-V": 0.8, "PBE0-D3(BJ)": 0.86, "r²SCAN-D4": 1.02, "B2GP-PLYP-D3(BJ)": 0.62, "CCSD(T)": 0.77}], "agreement": {"margin": 0.05, "all methods": {"on_each_member's_sign": {"agree": 3, "disagree": 0}, "on_each_pair's_order": {"agree": 2, "disagree": 1}}, "PBE0-D3(BJ) against ωB97M-V": {"on_each_member's_sign": {"agree": 3, "disagree": 0}, "on_each_pair's_order": {"agree": 3, "disagree": 0}, "mean_difference": -0.07, "mean_absolute_difference_as_percent_of_the_mean_size": 9.3, "mean_absolute_difference_in_changes_between_members_as_percent_of_their_mean_size": 42.7}, "r²SCAN-D4 against ωB97M-V": {"on_each_member's_sign": {"agree": 3, "disagree": 0}, "on_each_pair's_order": {"agree": 2, "disagree": 1}, "mean_difference": -0.0133, "mean_absolute_difference_as_percent_of_the_mean_size": 15.9, "mean_absolute_difference_in_changes_between_members_as_percent_of_their_mean_size": 69.3}, "B2GP-PLYP-D3(BJ) against ωB97M-V": {"on_each_member's_sign": {"agree": 3, "disagree": 0}, "on_each_pair's_order": {"agree": 3, "disagree": 0}, "mean_difference": -0.11, "mean_absolute_difference_as_percent_of_the_mean_size": 9.3, "mean_absolute_difference_in_changes_between_members_as_percent_of_their_mean_size": 21.3}, "CCSD(T) against ωB97M-V": {"on_each_member's_sign": {"agree": 3, "disagree": 0}, "on_each_pair's_order": {"agree": 3, "disagree": 0}, "mean_difference": 0.0, "mean_absolute_difference_as_percent_of_the_mean_size": 3.4, "mean_absolute_difference_in_changes_between_members_as_percent_of_their_mean_size": 12.0}}}, {"quantity": "the peak of the total cross section for ionisation by electrons, in Å²", "methods_and_checks": ["The binary-encounter-Bethe (BEB) model, on PySCF's Hartree–Fock orbitals with its threshold moved to DFT's ionisation energy, or on G₀W₀'s levels from ωB97X-D3(BJ). Both have core potentials beyond Ne. On 1 measured peak cross section of a transition metal's compound, BEB on Hartree–Fock's levels is off by 0.30 Å² (2.0%), but that is too few to judge."], "members": [{"member": "MoO (X = O)", "BEB on Hartree–Fock's levels": 6.78, "BEB on G₀W₀'s levels": 7.77}, {"member": "MoS (X = S)", "BEB on Hartree–Fock's levels": 9.75, "BEB on G₀W₀'s levels": 11.3}, {"member": "Mo(NtBu) (X = NtBu, tert-butylimido)", "note": "The methods disagree on the spin of Mo(NtBu): the quintet is lower in PBE0-D3(BJ) and r²SCAN-D4, by up to 0.35 eV. The relaxed Mo(NtBu) is taken as the triplet in every method. In the reference determinant of CCSD(T), Mo(NtBu) is a mixture of spins (⟨S²⟩ is 2.23, against 2.00 for a pure triplet), which makes CCSD(T) and B2GP-PLYP-D3(BJ) less sure.", "BEB on Hartree–Fock's levels": 17.2, "BEB on G₀W₀'s levels": 21.1}], "agreement": {"BEB on G₀W₀'s levels against BEB on Hartree–Fock's levels": {"on_each_member's_sign": {"agree": 3, "disagree": 0}, "on_each_pair's_order": {"agree": 3, "disagree": 0}, "mean_difference": 2.15, "mean_absolute_difference_as_percent_of_the_mean_size": 19.1, "mean_absolute_difference_in_changes_between_members_as_percent_of_their_mean_size": 27.9}}}, {"quantity": "the mean static electronic polarisability, in Å³", "methods_and_checks": ["ωB97M-V without its VV10 term, in PySCF, with all electrons in x2c-TZVPPall and diffuse functions. The polarisability is the electronic part alone, from the dipole in small static fields. The check that follows covers only the members that are marked as within it. On 16 measured polarisabilities (of hydrides, halides, three metallocenes and OsO4), ωB97M-V is off by a mean of 0.31 Å³ (3.6%), which passes the limit of 6% that was set beforehand, as do its trends."], "members": [{"member": "MoO (X = O)", "ωB97M-V": 10.3}, {"member": "MoS (X = S)", "ωB97M-V": 12.5}, {"member": "Mo(NtBu) (X = NtBu, tert-butylimido)", "note": "The methods disagree on the spin of Mo(NtBu): the quintet is lower in PBE0-D3(BJ) and r²SCAN-D4, by up to 0.35 eV. The relaxed Mo(NtBu) is taken as the triplet in every method. In the reference determinant of CCSD(T), Mo(NtBu) is a mixture of spins (⟨S²⟩ is 2.23, against 2.00 for a pure triplet), which makes CCSD(T) and B2GP-PLYP-D3(BJ) less sure.", "ωB97M-V": 24.5}]}]}